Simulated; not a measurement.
{"formula": "Ag3RhF8", "space_group": "C222", "property": "altermagnetism and spin splitting", "method": {"name": "r²SCAN", "program": "dft", "known_error": "Its classing of a given order agreed with a second analysis for all 137 antiferromagnets in our tests, so it is as sure as the calculated order and structure."}, "notes": ["These values belong to the calculated collinear order, which may well not be the real one, and another order would have others.", "The remaining notes are on the crystal's structure and ground state.", "Without a U, r²SCAN can turn an insulating oxide or halide with moments into a metal.", "r²SCAN can give a metal moments that are too large, or that the real one lacks, and can choose the wrong order."], "caution": "The crystal's structure or ground state is in some doubt; see the notes after the results.", "values": {"is_altermagnet": false, "largest_spin_moment_within_a_sphere_μB": 0.42}, "structure": {"cell": {"a": 5.537, "b": 10.596, "c": 6.777}, "sites": [["Ag", "2a", 0, 0, 0], ["Ag", "4k", 0.25, 0.25, 0.7527], ["Rh", "2d", 0, 0, 0.5], ["F", "4g", 0, 0.1983, 0], ["F", "4h", 0, 0.1849, 0.5], ["F", "8l", 0.2356, 0.0053, 0.7112]], "relaxed_in": "r²SCAN", "starting_structure": "a calculated one from the Alexandria database"}, "ground_state": {"method": "r²SCAN", "program": "dft", "energy_above_hull_meV_per_atom": 42, "magnetic_order": "antiferromagnetic", "kind_of_order_is_decided_in_this_method": false}, "notes_on_the_results": {"notes": ["In the calculated order, spins are parallel out to 3.43 Å, and opposed in all of the Ag1–Ag2 pairs at 5.20 Å and in all of the Ag1–Ag1 pairs at 5.54 Å. An element's sites are numbered as they come in the structure. The real crystal's pattern can be another.", "It isn't an altermagnet, since a translation takes one spin's atoms to the other's, which makes the two spins' bands the same at every k-point. None of the orders that were searched is one.", "The remaining notes are on the crystal's structure and ground state.", "The magnetic order is undecided, since the lowest states are too close to rank with confidence.", "In its magnetic order, a distortion strains the crystal by up to 0.9% and shifts atoms by up to 0.05 Å, which is averaged out in the structure that is given."]}}